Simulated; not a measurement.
{"formula": "BaCe2MnN4", "space_group": "Cmcm", "property": "Bader charges", "method": {"name": "r²SCAN, with Bader's analysis of the density", "program": "our DFT code", "known_error": "In our tests on over 100 crystals, our DFT code's and VASP's mean charges of an element differed by 0.01 e in the median, and by about 0.3 e at most, in perchlorates, where our DFT code's match a calculation with all the electrons."}, "notes": ["Sites are numbered by element in the order of the structure's list, and are given only where an element's atoms differ by 0.05 e or more.", "A Bader charge is not an oxidation state: in a salt it's usually smaller, and in an alloy it also counts how the atoms share the space.", "Our own script averages the atoms' charges, and gives any maximum of the density on a bond between two like atoms of a non-metal or metalloid to those atoms.", "The remaining notes are on the crystal's structure and ground state.", "r²SCAN can choose the wrong magnetic order, or give one to a crystal that really has none."], "caution": "The crystal's structure or ground state is in some doubt; see the notes after the results.", "values": {"mean_charges_e": {"Ba": 1.38, "Ce": 1.96, "Mn": 1.21, "N": -1.63}, "charges_of_unlike_sites_e": {"N1": -1.66, "N2": -1.64, "N3": -1.61}, "mean_basin_volumes_Å3": {"Ba": 24.7, "Ce": 17.1, "Mn": 10.4, "N": 15.5}}, "structure": {"cell": {"a": 3.611, "b": 12.156, "c": 11.972}, "sites": [["Ba", "4c", 0, 0.0985, 0.25], ["Ce", "8f", 0, 0.3676, 0.0496], ["Mn", "4c", 0, 0.8292, 0.25], ["N", "4a", 0, 0, 0], ["N", "4c", 0, 0.4082, 0.25], ["N", "8f", 0, 0.2535, 0.6077]], "relaxed_in": "r²SCAN", "starting_structure": "a calculated one from the Alexandria database"}, "ground_state": {"method": "r²SCAN", "program": "our DFT code", "energy_above_hull_meV_per_atom": 20, "magnetic_order": "antiferromagnetic"}, "notes_on_the_results": {"notes": ["The remaining notes are on the crystal's structure and ground state.", "Calculated moments can open a gap as narrow as this crystal's in one that is really a metal, as r²SCAN's do in TaSe₂, though a real gap may also be wider."]}, "run_times": {"this_property": ["Our DFT code, r²SCAN single point with Bader charges (32 atoms, 96 k-points, spin-polarised): 2.7 min on 16 vCPUs (Intel Xeon)."]}}